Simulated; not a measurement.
{"formula": "Sc3AgC", "space_group": "R-3c", "property": "relaxed structure and formation energy", "method": {"name": "r²SCAN", "program": "dft", "known_error": "On alloys and other crystals with few anions or none in our tests, it missed measured formation enthalpies by 0.05 eV per atom and volumes by 1.5% on average. Its competing phases and elements may have used any of our builds. Put on one zero, their energies agreed within 0.13 meV per atom in nine of ten, but about one magnetic run in fifty ended in another state."}, "notes": ["A learned potential took the relaxation's first steps, and DFT finished it. No distortion of lower symmetry was looked for, except any that an order of spins or orbitals brings, so the crystal may be unstable against one.", "The hull is built from a list of measured and predicted phases of these elements, in the same method. Most of those were relaxed by a learned potential and then loosely by DFT, which in a few left the potential's cell as it was.", "In our tests the cohesive energies of 22 transition metals missed by 0.4 eV per atom on average, and a compound carries its elements' errors in proportion.", "The states at the Fermi level are averaged over about 0.1 eV.", "The formation energy is relative to hcp Sc (ferromagnetic in r²SCAN, unlike the real metal; the moments lower that metal by about 40 meV per Sc atom), fcc Ag and graphite."], "caution": "Some of these results are doubtful; see the notes after them.", "structure": {"cell": {"a": 6.354, "c": 15.646}, "sites": [["Sc", "18e", 0.4457, 0, 0.25], ["Ag", "6a", 0, 0, 0.25], ["C", "6b", 0, 0, 0]], "relaxed_in": "r²SCAN", "before_relaxation": {"source": "a calculated one from the Alexandria database", "space_group": "R-3c", "cell": {"a": 6.385, "c": 15.687}, "sites": [["Sc", "18e", 0.4466, 0, 0.25], ["Ag", "6a", 0, 0, 0.25], ["C", "6b", 0, 0, 0]]}}, "values": {"formation_energy_eV_per_atom": -0.473, "energy_above_hull_meV_per_atom": 0, "cohesive_energy_eV_per_atom": 4.99, "band_gap_eV": 0.0, "states_at_fermi_level_per_eV_per_atom": 0.91, "unenhanced_sommerfeld_coefficient_mJ_per_K2_per_mol_of_atoms": 2.16, "density_g_per_cm3": 4.64, "volume_Å3_per_atom": 18.23, "magnetic_order": "ferromagnetic", "kind_of_order_is_decided_in_this_method": false, "net_moment_μB_per_formula_unit": 0.6, "dimensions_of_bonding": 3, "is_polar": false, "nearest_neighbours_Å": {"Sc–C": 2.28, "Sc–Ag": 2.83}, "neighbours": {"Sc": "2 C at 2.28 Å (163° apart), 4 Ag (1 at 2.83, 2 at 3.21 and 1 at 3.52 Å) and 8 Sc (4 at 3.21 and 4 at 3.23 Å)", "Ag": "12 Sc (3 at 2.83, 6 at 3.21 and 3 at 3.52 Å)", "C": "6 Sc at 2.28 Å [CSc₆ octahedron]"}, "lowest_mixture_of_other_formulas": [{"formula": "Sc2C", "space_group": "R-3m", "share_of_atoms": 0.6, "formation_energy_eV_per_atom": -0.579, "structure_is_by_analogy": true}, {"formula": "ScAg", "space_group": "Pm-3m", "share_of_atoms": 0.4, "formation_energy_eV_per_atom": -0.266, "structure_is_from": "the Materials Project"}], "energy_above_that_mixture_meV_per_atom": -20}, "notes_on_the_results": {"notes": ["Another structure of this formula, one from OQMD in space group I4/mcm, lies 1 meV per atom below the crystal, which counts as a tie, and has nearly the same volume.", "The magnetic order is undecided, since the lowest states are too close to rank with confidence. DFT often gives a metal weak moments that the real one lacks, so this one's may not be real."]}, "run_times": {"relaxation_and_ground_state": ["The learned potential PET-MAD, first guess at the structure, which DFT may not use (10 atoms): 11 s on 4 vCPUs (Intel Xeon).", "r²SCAN single point, 5 runs (10 atoms): from 10 s (4×4×4 k-mesh, spin-polarised) to 39 s (6×6×6 k-mesh, spin-polarised, light settings) on 4 vCPUs (Intel Xeon), summing to 1.7 min.", "r²SCAN single point, 5 runs (spin-polarised): from 8 s (10 atoms, 8×8×8 k-mesh) to 33 s (20 atoms, 108 k-points, light settings) on 16 vCPUs, summing to 96 s.", "r²SCAN relaxation (10 atoms, 6×6×6 k-mesh, spin-polarised, 6 steps): 10 s on 16 vCPUs (AMD EPYC).", "r²SCAN single point with band energies (10 atoms, 8×8×8 k-mesh, bands at 162 k-points, spin-polarised): 16 s on 16 vCPUs (AMD EPYC).", "Together these used 40 vCPU-minutes."]}}